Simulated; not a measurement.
{"reaction": "Mo(CO)5(CNMe) → Mo(CO)5 + CNMe", "what": "Loss of CNMe from pentacarbonyl(methyl isocyanide)molybdenum as a neutral molecule, in the gas", "ligands": {"CO": "carbonyl", "CNMe": "methyl isocyanide"}, "about": "Each species is calculated as one uncharged molecule in vacuum, in its lowest form found, whatever its form in a real solid, liquid or vapour. Molecules are chosen to fill series, and some have never been made.", "series": ["Loss of CNMe from M(CO)5(CNMe) as a neutral molecule, in the gas", "Loss of L from Mo(CO)5L as a neutral molecule, in the gas"], "method": {"program": "The DFT code, in Gaussian basis sets, with all electrons and scalar relativity (X2C).", "structures": "Shapes, conformers and spins were searched with the learned potential OrbMol-v2. The lowest few of each spin were then relaxed in PBE0-D3(BJ), which also gave the harmonic vibrations. That used x2c-TZVPPall on C and H, and the energies' basis on other atoms.", "energies": "Single points on those structures, each with a search for lower electronic states, in x2c-TZVPPall (quadruple zeta from K on) with added diffuse functions, and with no counterpoise correction. Open shells are unrestricted, and so is a singlet where that lowers it. Each species has the spin that is lowest in ωB97M-V, which is the main method. ωB97M(2) is a double hybrid. Its second-order term can fail badly for a partly filled d shell, above all in the first row.", "CCSD(T)": "On restricted Hartree–Fock orbitals, in x2c-TZVPPall, plus MP2's change on going to x2c-QZVPPall with added diffuse functions. Hf to Hg instead have cc-pwCVTZ-PP and cc-pwCVQZ-PP, with core potentials. The valence is correlated, with any shells just under it, and the rest is frozen. It isn't extrapolated to a complete basis.", "thermal_terms": "An ideal gas at 1 bar, of rigid rotors with PBE0-D3(BJ)'s unscaled harmonic vibrations. The entropy of modes under about 100 cm⁻¹ is damped by Grimme's formula. Only one conformer counts, so entropies and free energies of floppy molecules are rough. All the methods share these terms, and the spin–orbit shift.", "charges_and_bond_orders": "Intrinsic charges and spin populations come from the DFT code's own form of intrinsic atomic orbitals, and bond orders are Wiberg–Mayer indices in similar orbitals.", "spin_orbit_coupling": "Its shift is that of self-consistent two-component PBE0, in a triple-zeta basis with spin–orbit core potentials on heavy atoms. A light degenerate radical has its first-order lowering instead, and a free F, Cl or Br atom has its hydride's shift plus that lowering (an atom's from the DFT code's built-in PBE atom)."}, "check_against_measurements": "On 25 measured binding enthalpies of neutral ligands (mostly CO on transition metals, and amines and ethers on group 13), ωB97M-V is off by a mean of 13 kJ/mol (12%), and misses the marks that were set beforehand. Its changes between like molecules are 52% off, and 23 of the 27 clear ones have the right sign. The other methods' mean errors are PBE0-D3(BJ) 14% (a miss), r²SCAN-D4 17% (a miss), ωB97M(2) 27% (a miss), CCSD(T) 9.9% on 18. CCSD(T)'s leaves out 2 cases with a free Cu atom or opposed spins, withheld by a rule made after this check showed that such values can be far off.", "check_of_the_search": "Of 139 random reactions that were searched again, with 2.5 times the effort and other random starts, 0 of 263 species and 2 of 32 saddles came out over 4 kJ/mol lower. The largest fall in a barrier was 41 kJ/mol (13%). The reaction enthalpies moved by a mean of 0.1 kJ/mol (0.04%). That leaves out 1 whose repeat hadn't ended.", "products_less_reactants": {"enthalpy_at_298_K_kJ_per_mol": {"ωB97M-V": 171.2, "PBE0-D3(BJ)": 186.9, "r²SCAN-D4": 184.3, "ωB97M(2)": 186.6, "CCSD(T)": 180.9}, "agreement": "The 5 values agree on its sign. They span 16 kJ/mol, or 9% of ωB97M-V's.", "its_parts_kJ_per_mol": {"ωB97M-V electronic energy": 177.9, "spin–orbit shift": -0.1, "PBE0-D3(BJ) zero-point energy": -5.9, "heating to 298 K": -0.7}, "PBE0-D3(BJ)_entropy_at_298_K_J_per_mol_K": 145, "ωB97M-V_Gibbs_energy_at_1_bar_kJ_per_mol": {"298 K": 128, "500 K": 95, "700 K": 63}, "D3(BJ)_dispersion's_part_of_PBE0's_value_kJ_per_mol": 12.3}, "the_broken_bond_in_PBE0-D3(BJ)": {"ligand": "CNMe", "distances_Å": {"Mo–C": 2.111}, "bond_order": 0.64, "relaxed_force_constant_N_per_m": 174, "ligand's_intrinsic_charge_e": 0.09, "ligand's_Bader_charge_e": -0.06, "electronic_energy_to_part_the_unrelaxed_fragments_kJ_per_mol": 203, "their_relaxation_afterwards_kJ_per_mol": {"the rest": -10, "the ligand": 0}}, "ceilings_on_the_rate": {"method": "A rough ceiling, as no path was searched: the equilibrium constant, times the rate at which the two products would rejoin if every collision of hard spheres 5 Å across did so, and at most kT/h. A barrier to rejoining, a change of spin or the need to line up makes the real rate lower, perhaps by powers of ten. It's the forward rate alone, in the high-pressure limit, so a small molecule at a reactor's pressure can be far slower, and a surface far faster. The rates aren't checked against measurements, and an error of 10 kJ/mol changes one 8-fold at 300 °C. The methods share their entropies, whose error can be tenfold too, and isn't in the spread.", "200 °C": {"log10_of_the_rate_per_s": {"ωB97M-V": -1.2, "PBE0-D3(BJ)": -2.9, "r²SCAN-D4": -2.6, "ωB97M(2)": -2.9, "CCSD(T)": -2.3}, "spread_across_methods_in_powers_of_ten": 1.7, "in_ωB97M-V": {"set_by": "the products' parting", "ΔH_kJ_per_mol": 169, "log10_of_the_prefactor_of_exp(−ΔH/RT)_per_s": 17.4}}, "300 °C": {"log10_of_the_rate_per_s": {"ωB97M-V": 2.1, "PBE0-D3(BJ)": 0.7, "r²SCAN-D4": 1.0, "ωB97M(2)": 0.7, "CCSD(T)": 1.3}, "spread_across_methods_in_powers_of_ten": 1.4, "in_ωB97M-V": {"set_by": "the products' parting", "ΔH_kJ_per_mol": 167, "log10_of_the_prefactor_of_exp(−ΔH/RT)_per_s": 17.4}}, "400 °C": {"log10_of_the_rate_per_s": {"ωB97M-V": 4.5, "PBE0-D3(BJ)": 3.3, "r²SCAN-D4": 3.5, "ωB97M(2)": 3.3, "CCSD(T)": 3.7}, "spread_across_methods_in_powers_of_ten": 1.2, "in_ωB97M-V": {"set_by": "the products' parting", "ΔH_kJ_per_mol": 166, "log10_of_the_prefactor_of_exp(−ΔH/RT)_per_s": 17.4}}}, "species": [{"species": "Mo(CO)5(CNMe)", "name": "pentacarbonyl(methyl isocyanide)molybdenum", "formula": "C7H3MoNO5", "spin": "singlet", "spins_tried": ["singlet", "triplet", "quintet"], "starts_relaxed": {"by the learned potential": 44, "by DFT, until clearly higher": 3}, "in_PBE0-D3(BJ)": {"bonds_to_the_centre": [{"ligand": "CO", "count": 4, "distances_Å": {"Mo–C": 2.044}, "bond_order": 0.81, "relaxed_force_constant_N_per_m": 209, "ligand's_intrinsic_charge_e": -0.06}, {"ligand": "CO", "count": 1, "distances_Å": {"Mo–C": 2.025}, "bond_order": 0.87, "relaxed_force_constant_N_per_m": 229, "ligand's_intrinsic_charge_e": -0.08}, {"ligand": "CNMe", "count": 1, "distances_Å": {"Mo–C": 2.111}, "bond_order": 0.64, "relaxed_force_constant_N_per_m": 174, "ligand's_intrinsic_charge_e": 0.09}], "angles_degrees": {"C–Mo–C": [90, 180]}, "centre's_charge_e": {"intrinsic": 0.23, "Bader": 1.34}, "dipole_moment_D": 6.18, "highest_filled_level_eV": -6.44, "orbital_gap_eV": 5.15, "zero_point_energy_kJ_per_mol": 233.9, "entropy_at_298_K_J_per_mol_K": 541, "strongest_harmonic_infrared_bands_[cm⁻¹,km/mol]": [[621, 211], [636, 116], [2072, 5667], [2171, 504], [2284, 643]], "atoms_Å": "Mo 0.000 0.000 0.000; C -0.375 -1.603 1.211; O -0.582 -2.495 1.889; C -1.574 1.000 0.836; O -2.449 1.559 1.305; C 1.570 -1.003 -0.841; O 2.448 -1.560 -1.307; C 0.371 1.601 -1.215; O 0.581 2.495 -1.890; C 1.240 0.773 1.402; O 1.939 1.208 2.192; C -1.292 -0.805 -1.462; N -2.004 -1.249 -2.267; C -2.865 -1.784 -3.241; H -2.572 -2.809 -3.470; H -2.813 -1.186 -4.151; H -3.891 -1.781 -2.871"}}, {"species": "Mo(CO)5", "name": "pentacarbonylmolybdenum", "formula": "C5MoO5", "spin": "singlet", "spins_tried": ["singlet", "triplet", "quintet"], "starts_relaxed": {"by the learned potential": 42, "by DFT, until clearly higher": 4}, "in_PBE0-D3(BJ)": {"bonds_to_the_centre": [{"ligand": "CO", "count": 4, "distances_Å": {"Mo–C": 2.046}, "bond_order": 0.82, "relaxed_force_constant_N_per_m": 198, "ligand's_intrinsic_charge_e": -0.05}, {"ligand": "CO", "count": 1, "distances_Å": {"Mo–C": 1.924}, "bond_order": 1.24, "relaxed_force_constant_N_per_m": 331, "ligand's_intrinsic_charge_e": -0.04}], "angles_degrees": {"C–Mo–C": [88, 90, 177]}, "centre's_charge_e": {"intrinsic": 0.24, "Bader": 1.26}, "dipole_moment_D": 2.69, "highest_filled_level_eV": -7.0, "orbital_gap_eV": 3.77, "zero_point_energy_kJ_per_mol": 109.0, "entropy_at_298_K_J_per_mol_K": 441, "strongest_harmonic_infrared_bands_[cm⁻¹,km/mol]": [[390, 134], [609, 67], [637, 66], [2043, 948], [2081, 4539]], "atoms_Å": "Mo 0.000 0.000 0.000; C 1.717 0.763 -0.808; O 2.634 1.202 -1.319; C -0.893 0.400 -1.657; O -1.426 0.639 -2.645; C -1.771 -0.740 0.709; O -2.786 -1.134 1.038; C -0.516 1.865 0.662; O -0.837 2.914 0.965; C 0.463 -1.842 -0.761; O 0.684 -2.846 -1.246"}}, {"species": "CNMe", "name": "methyl isocyanide", "formula": "C2H3N", "smiles": "[C-]#[N+]C", "spin": "singlet"}], "run_times": ["search over shapes, conformers and spins, with the learned potential OrbMol-v2, 3 runs (6 to 17 atoms): 15 to 124 s each on 4 vCPUs (AMD EPYC, Intel Xeon).", "PBE0-D3(BJ) relaxations and vibrations, in the DFT code, 2 runs (11 to 17 atoms): 749 to 1,213 s each on 8 vCPUs (AMD EPYC).", "single points in four functionals, with PBE0's charges and bond orders, in the DFT code, 2 runs (11 to 17 atoms): 157 to 181 s each on 8 vCPUs (AMD EPYC).", "PBE0-D3(BJ) relaxations and vibrations, in the DFT code (6 atoms): 20 s on 4 vCPUs (AMD EPYC).", "single points in four functionals, with PBE0's charges and bond orders, in the DFT code (6 atoms): 32 s on 4 vCPUs (AMD EPYC).", "PBE0 single points without and with spin–orbit coupling, in the DFT code (17 atoms): 44 s on 8 vCPUs (Intel Xeon).", "CCSD(T) in a triple-zeta basis, and MP2 in a quadruple-zeta one, in the DFT code (17 atoms): 35 s on one H200.", "PBE0 single points without and with spin–orbit coupling, in the DFT code, 2 runs (6 to 11 atoms): 3 to 14 s each on 4 vCPUs (AMD EPYC).", "CCSD(T) in a triple-zeta basis, and MP2 in a quadruple-zeta one, in the DFT code (11 atoms): 331 s on 16 vCPUs (AMD EPYC).", "CCSD(T) in a triple-zeta basis, and MP2 in a quadruple-zeta one, in the DFT code (6 atoms): 10 s on 4 vCPUs (AMD EPYC).", "PBE0-D3(BJ) single points of the two unrelaxed fragments, in the DFT code (11 atoms): 11 s on 8 vCPUs (AMD EPYC)."]}